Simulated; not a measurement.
{"material": "Ca₂In on AlGaN₂(0001)", "family": "contacts to nitride semiconductors", "design": {"semiconductor": "AlGaN2", "face": "(0001)", "contact": "Ca2In"}, "name": "Ca₂In on AlGaN₂(0001)", "semiconductor": "AlGaN2", "semiconductor_face": "(0001)", "contact": "Ca2In", "contact_structure": "relaxed from COD 7222694", "contact_space_group": "Pnma", "spin": "none, so any magnetic order is left out", "terminating_element": null, "segregated_element": null, "method": "Periodic cells of alternating semiconductor and contact, each with two interfaces and its own orientation of the contact, which takes the strain. The learned potential PET-MAD chose each cell's endings and arrangement. Our DFT code then relaxed all but the semiconductor's middle in r²SCAN (PAW, 480 eV). A barrier joins r²SCAN's Fermi level to the bulk's HSE06 band edges through the electrostatic potential in that middle, with spin–orbit coupling in the valence edge. It is the named face's, and the interface energy is the mean of that face's and the opposite one's. The interface energy is against the bulk semiconductor and the strained contact, whose strain energy is the learned potential's, at the chemical potentials given, which are in the middle of any range that is left free, and against the pure element for any added atoms. That with no reservoir has each cell at the potentials that favour it least, of those that the two crystals allow with the difference between the two mixed elements held as given. A relaxation has settled once its forces are under 0.12 eV/Å and the next step promises under 0.03 eV, or once they are under 0.35 eV/Å and two steps have gained under 0.03 eV.", "check_against_measurements": {"summary": "This method failed its comparison with measurements on such contacts. Against published electron barriers of 13 contacts on GaN and AlN, it was 1.16 eV off (root mean square), though studies of n-type and p-type layers differ by more than that among themselves. Within one study, the difference between two contacts was 1.00 eV off, which is worse than the 0.42 eV of predicting none. AlGaN₂, BN, most compounds and interface energies are unchecked. That comparison came before the search was made to favour stoichiometric faces, and a rerun of most of its cases was still worse than predicting none. The calculated gaps of GaN and AlN are 3.15 and 5.61 eV, against a measured 3.43 (Liu et al., MRS Proceedings) and 6.02 (Physical Review B 82, 075208, 2010). So these values are this method's, and aren't known to be a real contact's.", "properties": {}}, "notes": ["across this face the ordered alloy is a stack of pure planes, and each face is tried with only three of its four endings, so which parent compound's layer the contact meets, and a surplus of up to a plane, needn't be a preference", "on this polar face the barrier is rough, as the potential's slope in the semiconductor's middle is followed in a straight line to the face", "every interface is clean and at 0 K; the search lets the outer 3 to 4 Å of each crystal mix, which for a reactive metal can take up most or all of the contact, as that may be only 11 Å thick", "the search is short and can miss the lowest arrangement, and the barriers have no image lowering or band bending", "the k-mesh is shifted to leave out the zone's centre, so states at a band's very edge aren't sampled; a negative barrier means that the Fermi level lies in the band, and its size is rough", "VASP supplied the band edges' small steps from the k-mesh to the true extrema, and the spin–orbit shift", "the two mixed elements' chemical potentials differ as the energies of formation of AlN and GaN do, or as nearly as the contact allows", "in choosing the cells, any more or less N than a stoichiometric face has was priced at whichever end of the semiconductor's range of chemical potentials favours it least", "AlGaN₂ is an ordered crystal, which stands for the alloy with equal parts", "the search could add or remove outer atoms, so the element that meets the contact needn't be the one that usually ends this face"], "caution": "Some of these results are doubtful; see the notes after them.", "electron_barrier_eV": 1.87, "hole_barrier_eV": 2.32, "hse06_band_gap_eV": 4.18, "interface_energy_J_per_m2": 0.38, "interface_energy_with_no_reservoir_J_per_m2": 0.64, "values_are": "means over the cells", "cells_without_a_result": 0, "barrier_standard_error_eV": 0.27, "barrier_standard_error_is": "from the 0.27 eV by which such a contact's cells usually scatter", "chemical_potentials_against_the_elements_eV": {"Al": -2.6, "Ga": -0.65, "N": -0.65, "Ca": -0.35, "In": -0.7}, "cells": [{"contact_face": "(100)", "contact_strains_percent": [1.5, -4.9], "area_angstrom2": 51.4, "formula": "Al24Ca15Ga30In6N55", "electron_barrier_eV": 1.87, "hole_barrier_eV": 2.32, "interface_energy_J_per_m2": 0.38, "rough_electron_barrier_at_the_opposite_face_eV": 1.73, "k_mesh": [6, 4, 1], "largest_force_eV_per_angstrom": 0.046, "relaxation_settled": true, "thickest_mixed_layer_angstrom": 2.0, "contact_atoms": 21, "contact_atoms_over_3.6_angstrom_from_the_semiconductors": 8, "structure_from_the_learned_potential": {"lattice_angstrom": [[0.0, 5.448, 0.0], [-9.436, 0.0, 0.0], [3.138, -2.537, 35.963]], "species": ["Ca", "In", "In", "N", "Ca", "Ca", "Ca", "Ca", "N", "N", "N", "N", "N", "N", "Ga", "Ga", "Ga", "Ga", "Ga", "Ga", "N", "N", "N", "N", "N", "N", "Al", "Al", "Al", "Al", "Al", "Al", "N", "N", "N", "N", "N", "N", "Ga", "Ga", "Ga", "Ga", "Ga", "Ga", "N", "N", "N", "N", "N", "N", "Al", "Al", "Al", "Al", "Al", "Al", "N", "N", "N", "N", "N", "N", "Ga", "Ga", "Ga", "Ga", "Ga", "Ga", "N", "N", "N", "N", "N", "N", "Al", "Al", "Al", "Al", "Al", "Al", "N", "N", "N", "N", "N", "N", "Ga", "Ga", "Ga", "Ga", "Ga", "Ga", "Al", "Al", "N", "N", "N", "N", "N", "N", "Al", "Al", "Al", "Al", "Ga", "N", "N", "Ga", "N", "N", "Ga", "N", "N", "Ga", "Ga", "Ca", "Ca", "Ca", "Ga", "In", "In", "Ca", "Ca", "Ca", "Ca", "In", "In", "Ca", "Ca", "Ca"], "cartesian_positions_angstrom": [[-2.802, 4.478, -15.106], [-7.347, 1.57, -14.858], [-9.158, 4.282, -14.648], [-4.608, 4.384, -13.746], [-4.807, 0.86, -12.46], [-6.532, 3.716, -12.302], [-0.051, 1.458, -12.351], [-2.986, 3.688, -12.125], [-4.72, 2.69, -10.687], [-6.274, 5.421, -10.638], [-3.169, 5.421, -10.608], [-7.894, 2.726, -10.588], [-1.546, 2.716, -10.551], [-0.002, 0.092, -10.471], [-6.329, 1.783, -9.9], [-7.906, 4.572, -9.885], [-3.117, 1.768, -9.872], [-1.522, 4.574, -9.856], [-4.735, 4.508, -9.844], [-9.427, 1.877, -9.708], [-6.289, 1.808, -7.936], [-3.149, 1.807, -7.919], [-4.721, 4.525, -7.911], [-7.858, 4.542, -7.91], [-1.576, 4.543, -7.894], [0.003, 1.836, -7.808], [-4.721, 2.709, -7.331], [-6.294, 5.446, -7.328], [-3.146, 5.442, -7.322], [-9.433, 5.442, -7.306], [-7.843, 2.737, -7.302], [-1.59, 2.734, -7.297], [-6.289, 5.45, -5.44], [-7.853, 2.728, -5.42], [-3.15, 5.448, -5.436], [-4.72, 2.721, -5.443], [0.0, -0.004, -5.422], [-1.583, 2.726, -5.417], [-7.86, 4.544, -4.753], [-9.436, 1.818, -4.76], [-4.72, 4.538, -4.762], [-6.287, 1.814, -4.754], [-1.576, 4.543, -4.753], [-3.152, 1.814, -4.755], [-7.864, 4.54, -2.798], [-9.436, 1.816, -2.798], [-4.718, 4.54, -2.798], [-6.291, 1.816, -2.798], [-1.573, 4.54, -2.798], [-3.145, 1.816, -2.798], [-6.291, 5.448, -2.226], [-7.864, 2.724, -2.226], [-3.145, 5.448, -2.226], [-4.718, 2.724, -2.226], [0.0, 0.0, -2.226], [-1.573, 2.724, -2.226], [-6.291, 5.448, -0.334], [-7.864, 2.724, -0.334], [-3.145, 5.448, -0.334], [-4.718, 2.724, -0.334], [0.0, 0.0, -0.334], [-1.573, 2.724, -0.334], [-7.864, 4.54, 0.334], [-9.436, 1.816, 0.334], [-4.718, 4.54, 0.334], [-6.291, 1.816, 0.334], [-1.573, 4.54, 0.334], [-3.145, 1.816, 0.334], [-7.864, 4.54, 2.3], [-9.436, 1.816, 2.3], [-4.718, 4.54, 2.3], [-6.291, 1.816, 2.3], [-1.573, 4.54, 2.3], [-3.145, 1.816, 2.3], [-6.291, 5.448, 2.872], [-7.864, 2.724, 2.872], [-3.145, 5.448, 2.872], [-4.718, 2.724, 2.872], [0.0, 0.0, 2.872], [-1.573, 2.724, 2.872], [-6.299, 5.449, 4.763], [-7.871, 2.727, 4.763], [-3.141, 5.456, 4.784], [-4.716, 2.722, 4.787], [0.003, 0.0, 4.765], [-1.576, 2.72, 4.787], [-7.866, 4.537, 5.43], [-9.428, 1.808, 5.424], [-4.727, 4.553, 5.407], [-6.308, 1.814, 5.412], [-1.56, 4.544, 5.416], [-3.145, 1.819, 5.435], [-1.491, 2.752, 7.94], [-7.876, 2.734, 7.977], [-7.866, 4.533, 7.389], [-4.73, 4.56, 7.36], [-1.545, 4.535, 7.381], [-6.322, 1.82, 7.37], [-3.141, 1.818, 7.51], [-9.421, 1.804, 7.398], [-6.304, 5.454, 7.983], [-4.809, 2.777, 7.91], [-3.137, 5.35, 7.961], [-9.414, 5.448, 7.997], [-3.192, 1.811, 9.751], [-6.369, 0.038, 9.832], [-4.781, 2.719, 9.799], [0.029, 1.785, 10.673], [-3.055, 5.43, 9.866], [-9.414, 5.437, 9.897], [-6.314, 1.806, 10.4], [-1.558, 2.74, 9.898], [-7.892, 2.749, 9.895], [-1.526, 4.564, 10.602], [-7.842, 4.559, 10.615], [-4.77, 4.567, 11.122], [-2.348, 1.857, 12.476], [-8.574, 1.834, 13.664], [-7.183, 4.553, 13.155], [-1.097, 4.568, 13.672], [-5.473, 1.788, 13.643], [-4.338, 4.518, 14.845], [-8.055, 4.545, 16.036], [-2.097, 1.788, 16.125], [-5.662, 1.815, 17.355], [-8.818, 1.82, 17.797], [-4.11, 4.533, 17.96], [-1.118, 4.538, 18.59], [-6.989, 4.561, 19.547], [-2.882, 1.768, 20.35]]}, "structure_relaxed_in_r2scan": {"lattice_angstrom": [[0.0, 5.448, 0.0], [-9.436, 0.0, 0.0], [2.996, -2.613, 35.837]], "species": ["Ca", "In", "In", "N", "Ca", "Ca", "Ca", "Ca", "N", "N", "N", "N", "N", "N", "Ga", "Ga", "Ga", "Ga", "Ga", "Ga", "N", "N", "N", "N", "N", "N", "Al", "Al", "Al", "Al", "Al", "Al", "N", "N", "N", "N", "N", "N", "Ga", "Ga", "Ga", "Ga", "Ga", "Ga", "N", "N", "N", "N", "N", "N", "Al", "Al", "Al", "Al", "Al", "Al", "N", "N", "N", "N", "N", "N", "Ga", "Ga", "Ga", "Ga", "Ga", "Ga", "N", "N", "N", "N", "N", "N", "Al", "Al", "Al", "Al", "Al", "Al", "N", "N", "N", "N", "N", "N", "Ga", "Ga", "Ga", "Ga", "Ga", "Ga", "Al", "Al", "N", "N", "N", "N", "N", "N", "Al", "Al", "Al", "Al", "Ga", "N", "N", "Ga", "N", "N", "Ga", "N", "N", "Ga", "Ga", "Ca", "Ca", "Ca", "Ga", "In", "In", "Ca", "Ca", "Ca", "Ca", "In", "In", "Ca", "Ca", "Ca"], "cartesian_positions_angstrom": [[-2.851, 4.624, -15.071], [-7.341, 1.572, -14.839], [-9.17, 4.381, -14.673], [-4.63, 4.405, -13.71], [-4.794, 0.871, -12.442], [-6.524, 3.729, -12.317], [-0.061, 1.497, -12.346], [-2.99, 3.668, -12.152], [-4.72, 2.69, -10.67], [-6.274, 5.421, -10.621], [-3.169, 5.418, -10.597], [-7.894, 2.731, -10.576], [-1.544, 2.718, -10.54], [0.0, 0.098, -10.472], [-6.332, 1.786, -9.9], [-7.907, 4.574, -9.887], [-3.117, 1.768, -9.873], [-1.522, 4.576, -9.868], [-4.733, 4.508, -9.851], [-9.426, 1.877, -9.706], [-6.291, 1.809, -7.923], [-3.149, 1.808, -7.908], [-4.721, 4.524, -7.902], [-7.86, 4.542, -7.898], [-1.576, 4.543, -7.889], [0.002, 1.834, -7.8], [-4.722, 2.709, -7.331], [-6.295, 5.446, -7.33], [-3.146, 5.441, -7.325], [-9.434, 5.441, -7.308], [-7.845, 2.738, -7.302], [-1.59, 2.736, -7.3], [-6.288, 5.449, -5.432], [-7.854, 2.726, -5.413], [-3.15, 5.447, -5.429], [-4.719, 2.721, -5.434], [0.0, -0.004, -5.415], [-1.582, 2.725, -5.412], [-7.86, 4.542, -4.756], [-9.436, 1.817, -4.763], [-4.72, 4.537, -4.764], [-6.287, 1.813, -4.757], [-1.576, 4.542, -4.756], [-3.151, 1.813, -4.758], [-7.864, 4.54, -2.798], [-9.436, 1.816, -2.798], [-4.718, 4.54, -2.798], [-6.291, 1.816, -2.798], [-1.573, 4.54, -2.798], [-3.145, 1.816, -2.798], [-6.291, 5.448, -2.226], [-7.864, 2.724, -2.226], [-3.145, 5.448, -2.226], [-4.718, 2.724, -2.226], [0.0, 0.0, -2.226], [-1.573, 2.724, -2.226], [-6.291, 5.448, -0.334], [-7.864, 2.724, -0.334], [-3.145, 5.448, -0.334], [-4.718, 2.724, -0.334], [0.0, 0.0, -0.334], [-1.573, 2.724, -0.334], [-7.864, 4.54, 0.334], [-9.436, 1.816, 0.334], [-4.718, 4.54, 0.334], [-6.291, 1.816, 0.334], [-1.573, 4.54, 0.334], [-3.145, 1.816, 0.334], [-7.864, 4.54, 2.3], [-9.436, 1.816, 2.3], [-4.718, 4.54, 2.3], [-6.291, 1.816, 2.3], [-1.573, 4.54, 2.3], [-3.145, 1.816, 2.3], [-6.291, 5.448, 2.872], [-7.864, 2.724, 2.872], [-3.145, 5.448, 2.872], [-4.718, 2.724, 2.872], [0.0, 0.0, 2.872], [-1.573, 2.724, 2.872], [-6.295, 5.446, 4.752], [-7.871, 2.726, 4.754], [-3.134, 5.457, 4.774], [-4.708, 2.72, 4.773], [0.004, 0.001, 4.76], [-1.573, 2.72, 4.778], [-7.865, 4.537, 5.435], [-9.428, 1.809, 5.436], [-4.72, 4.551, 5.408], [-6.303, 1.815, 5.409], [-1.558, 4.54, 5.43], [-3.138, 1.817, 5.451], [-1.487, 2.75, 7.983], [-7.864, 2.729, 7.983], [-7.865, 4.534, 7.381], [-4.722, 4.561, 7.35], [-1.541, 4.532, 7.387], [-6.316, 1.821, 7.346], [-3.132, 1.817, 7.486], [-9.421, 1.804, 7.398], [-6.3, 5.46, 7.973], [-4.801, 2.77, 7.907], [-3.131, 5.355, 7.977], [-9.412, 5.448, 8.02], [-3.201, 1.815, 9.802], [-6.364, 0.045, 9.804], [-4.79, 2.718, 9.772], [0.08, 1.785, 10.746], [-3.052, 5.429, 9.87], [-9.414, 5.432, 9.906], [-6.307, 1.8, 10.451], [-1.554, 2.735, 9.934], [-7.876, 2.738, 9.87], [-1.517, 4.566, 10.654], [-7.83, 4.548, 10.59], [-4.785, 4.562, 11.088], [-2.315, 1.859, 12.492], [-8.662, 1.83, 13.784], [-7.344, 4.544, 13.065], [-1.13, 4.562, 13.857], [-5.529, 1.798, 13.554], [-4.338, 4.532, 14.831], [-7.911, 4.549, 16.0], [-2.206, 1.824, 16.083], [-5.71, 1.823, 17.361], [-8.859, 1.822, 17.726], [-4.222, 4.539, 17.956], [-1.197, 4.544, 18.215], [-7.188, 4.599, 19.499], [-2.975, 1.699, 20.203]]}}], "notes_on_the_results": {"notes": ["in its cell the two crystals have mixed, so the interface isn't abrupt: the barrier there is that of the mixed layer found, and not of the contact's own crystal and face, and the interface energy includes the heat of that reaction, as far as this thin cell and short search let it go", "the search could add or remove atoms at the chemical potentials given, as if from a reservoir, and the interface energy includes what that gained; had the two crystals been their only source, with pure elements left over or the alloy's proportions shifted, the same cells would give 0.64 J/m², or less if those elements reacted in turn"]}, "run_times": ["structure search with the learned potential PET-MAD, 2 runs (130 to 181 atoms): 749 to 809 s each on 16 vCPUs (AMD EPYC).", "r²SCAN relaxation in our DFT code (130 atoms): 279 s on 16 vCPUs (AMD EPYC).", "r²SCAN single point in our DFT code (130 atoms): 542 s on 16 vCPUs (AMD EPYC)."]}